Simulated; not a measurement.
{"formula": "CsSbO2", "space_group": "C2/c", "property": "surface energy and band edges", "of": {"face": "(1 1 -1)", "termination": "O, with Sb at 0.47 Å beneath it as cut"}, "method": {"name": "r²SCAN on a slab, with HSE06 for the band edges that are marked so", "program": "dft", "known_error": "In our tests on ten faces, ionisation energies were on average 0.4 eV off in HSE06 and 0.8 in r²SCAN, and up to 1.1 and 1.7 too low (MgO), and seven faces' affinities 0.3 and 0.4 eV off on average, and up to 0.9 and 1.2; the surface energy is untested."}, "notes": ["The cut breaks 5.0 Cs–O (3.17 Å) and 5.0 Sb–O (2.17 Å) bonds per nm², for the two new faces together.", "The slab is bare and stoichiometric. A learned potential (PET-OMat) chose its cut and starting positions, from which r²SCAN relaxed it, with its middle held. A reconstruction may have been missed.", "The values leave out spin–orbit coupling.", "The remaining notes are on the crystal's structure and ground state.", "The gap in r²SCAN is typically 20 to 30% too narrow, by our tests."], "structure": {"cell": {"a": 8.119, "b": 10.004, "c": 5.583, "beta": 121.77}, "sites": [["Cs", "4e", 0, 0.1478, 0.25], ["Sb", "4e", 0, 0.5797, 0.25], ["O", "8f", 0.1706, 0.4577, 0.2012]], "relaxed_in": "r²SCAN", "starting_structure": "a measured one from the Crystallography Open Database", "slab": {"atoms": 40, "thickness_A": 24.0, "surface_cell": {"a": 6.44, "b": 7.03, "gamma": 62.3}}}, "values": {"surface_energy_J_per_m2": 0.29, "ionisation_energy_eV": 4.9, "electron_affinity_eV": 2.14, "ionisation_energy_hse06_eV": 5.29, "electron_affinity_hse06_eV": 1.87, "gap_at_face_eV": 2.76, "tensile_surface_stress_averaged_over_directions_N_per_m": -0.4, "outer_atoms_move_out_from_slab_middle_A": {"O": -0.51}}, "ground_state": {"method": "r²SCAN", "program": "dft", "energy_above_hull_meV_per_atom": 0, "magnetic_order": "none"}, "run_times": {"this_property": ["The learned potential PET-OMat, first guess at the structure, which DFT may not use (8 atoms): 9 s on 4 vCPUs (Intel Xeon).", "The learned potential PET-OMat, screening and relaxations of candidate slabs, 3 runs (at most 128 atoms): from 54 s (1 face) to 2.6 min (12 faces) on 16 vCPUs (AMD EPYC), summing to 4.5 min.", "r²SCAN relaxation in a fixed cell, 6 runs (9 k-points, cell with vacuum): from 10 s (32 atoms, 5 steps) to 33 s (40 atoms, 4 steps) on 16 vCPUs, summing to 1.8 min.", "r²SCAN single point, 7 runs: from 7 s (8 atoms, 60 k-points) to 30 s (24 atoms, 12 k-points, cell with vacuum) on 4 vCPUs (Intel Xeon), summing to 2.1 min.", "r²SCAN single point, 5 runs (cell with vacuum): from 8 s (24 atoms, 16 k-points) to 27 s (40 atoms, 12 k-points) on 16 vCPUs, summing to 77 s.", "r²SCAN single point with band energies, 3 runs (cell with vacuum): from 20 s (32 atoms, 16 k-points, bands at 29 k-points) to 55 s (32 atoms, 12 k-points, bands at 29 k-points) on 16 vCPUs, summing to 2.0 min.", "r²SCAN single point with band energies, 2 runs (8 atoms, bands at 1 k-point): 6 s (36 k-points) and 8 s (60 k-points) on 4 vCPUs (Intel Xeon).", "HSE06 single point with band energies (8 atoms, 60 k-points, bands at 3 k-points): 12 s on 16 vCPUs (Intel Xeon).", "HSE06 single point, 3 runs (24 atoms, cell with vacuum): from 13 s (4 k-points) to 49 s (6 k-points) on 16 vCPUs, summing to 99 s.", "Together these used 3.2 vCPU-hours.", "These runs were for 3 cuts of its faces together."]}}